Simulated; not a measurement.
{"reaction": "[Au(H₂O)₂]⁺ + C₅H₇O₂⁻ ⇌ [Au(C₅H₇O₂)(H₂O)] + H₂O", "what": "Binding of C₅H₇O₂⁻, to give Au(I) with 1 × acetylacetonate, at a net charge of 0", "ligand": {"name": "acetylacetonate", "as_a_neutral_molecule": "C₅H₈O₂", "SMILES_without_its_movable_protons,_and_with_its_donors_numbered": "CC(=[O:1])[CH-:3]C(C)=[O:2]"}, "about": "An equilibrium in water at 25 °C and infinite dilution, of the sort that decides what wet etches, cleans and polishes dissolve and keep in solution. A complex here has one central atom, and is given in its lowest form found, with whatever number of bound waters that has. Ions and ligands are crossed to fill series, so many of these species would really precipitate, polymerise or react further, or form too slowly to be seen, and none of that is considered.", "series": ["Binding of C₅H₇O₂⁻, to give M(I) with 1 × acetylacetonate, at a net charge of 0", "Binding of L, with a charge of −1, to give Au(I) with 1 × L, at a net charge of 0", "Binding of C₅H₇O₂⁻, to give Au(I) with n × acetylacetonate, at a net charge of +1 − n"], "method": {"solvent": "There are two models of the water, both inside a continuum. The fuller one gives each solute 12 explicit outer waters, beyond any that are bound to its centre. The other has no outer waters. The continuum has no hydrogen bonds, and hydrates small or highly charged ions too weakly, so without outer waters a reaction that neutralises charge is often too favourable by many powers of ten.", "structures": "The learned potential OrbMol-v2, with a cheap continuum and corrections from DFT, searched the number of bound waters, the donors, the protons' places, the shape and the conformation. The lowest forms were then relaxed in B3LYP-D4 by PySCF, in C-PCM water with SMD's radii, with def2-SVP on H to F, def2-TZVP on heavier atoms (less the main groups' f functions), and diffuse functions on N, chalcogens and halogens. They were ranked by their free energy in ωB97M-V, the main method, less 8 kJ/mol for each bound water, which is our estimate of its gain from outer waters. The lowest was given outer waters, as were any close second and any likely form with one or two more bound waters, which may last only among outer ones. The lowest of those was then taken, by that method and the potential's vibrations, or by DFT's own where those were in doubt. It's used in every method. The model with no outer waters uses the form from which that cluster was begun, which needn't be its own lowest. Except under its clusters, a species is described below as it is with no outer waters.", "outer_waters": "The learned potential searched about 250 arrangements of the outer waters on that form, and B3LYP-D4 relaxed the whole of the likeliest cluster in which the solute keeps its protons and ligands. Its vibrations are from one-sided differences of DFT's forces, less the potential's estimate of their anharmonic error. A solute X has the chemical potential of X(H₂O)₁₂, less that of (H₂O)₁₂ at a twelfth of the liquid's concentration. One minimum so stands for the liquid's many arrangements. Bound waters may come off as it relaxes, which leaves more than 12 outer ones, and those further ones are subtracted at water's own chemical potential. The solute's conformation isn't searched again among the waters, so it may keep an inner hydrogen bond that they would really open. A free ligand, or an ion with only water's ligands, usually has the mean of two or three independent searches. Any CCSD(T) value with outer waters is ωB97M-V's, plus what CCSD(T) changes in the reaction without them, in which each proton is for this counted as H₃O⁺ less H₂O. There is none if a species has another form among the waters.", "free_energies": "All methods share the terms for nuclear motion: a rigid rotor with B3LYP-D4's unscaled harmonic vibrations, from differences of its forces, with Grimme's free-rotor entropy for modes under about 100 cm⁻¹. Small imaginary wavenumbers, which waters' nearly free turns often give, count as real. The terms include the spin's multiplicity and the symmetry number, which for a complex and its clusters is that of its donors on the nearest ideal polyhedron, halved if it's chiral and its ligand isn't. A linear complex has the whole molecule's, if that is larger. Other forms, conformers and orbital degeneracy aren't counted. Solutes are at 1 mol/L, and water is the pure liquid.", "energies": "Final energies are single points by PySCF, in the def2-TZVPD basis with density fitting, in SMD's continuum of water at 25 °C, with SMD18's radii for Br and I and at least 2 Å for each metal. Elements past Kr have def2's scalar-relativistic core potentials, and there is no other relativity, no spin–orbit coupling and no counterpoise correction. The second continuum is C-PCM, with 1.2 times the van der Waals radii (1.32 Å for H, and at least 2.4 Å for metals) and no surface tensions. The values in a vacuum are on the same structures. There most ions with two or more negative charges don't bind their last electrons, which only the basis holds in. CCSD(T) is a composite estimate of its basis limit in a vacuum, with ωB97M-V's solvation energy added: Hartree–Fock in quadruple zeta, MP2's correlation extrapolated from triple and quadruple zeta (both by PySCF), and Psi4's DLPNO-CCSD(T) less its local MP2 in triple zeta, with its normal cut-offs, but for a tight one on pairs and looser ones on triples. The bases are jun-cc-pV(n+d)Z for H, B to F and Al to Cl, cc-pwCVnZ for the d block, and aug-cc-pwCVnZ less its highest diffuse shell for the heavier p block, with core potentials from Cu on. The d block's outer cores and the heavier p block's d shells are correlated, and other cores are frozen. On 14 small reactions of ours, the local approximation was 0.014 eV (0.6% of their mean size) from canonical CCSD(T) on average, and at most 0.04 eV (3%), and bound every complex a little too weakly.", "water": "With outer waters, a water molecule's chemical potential is the step from (H₂O)₁₂ to (H₂O)₁₃, by the means of about 16 searches of each. Without them, it's that of one molecule in the continuum, at 55.34 mol/L.", "properties": "Charges, spins and Wiberg's bond orders are of ωB97M-V's orbitals in SMD, in intrinsic atomic orbitals that are built on the free atoms' Hartree–Fock orbitals. The frontier levels are that calculation's too, where the lowest empty one is often a diffuse state, and the dipole is about the centre of mass.", "tests": "Of 464 species that were searched again with twice the starts, 13 came out over 14 kJ/mol lower with outer waters, which is 2.5 powers of ten in a constant, and 13 as much higher. The largest fall was 25 kJ/mol. Of 925 searches of outer waters on ions that had several, 1 ended over 25 kJ/mol above their middle one, or the lower of two. Such a stray is left out, but wouldn't be noticed in a complex with a ligand, which nearly always has only one. In 189 reactions with no outer waters, ωB97M-V/def2-QZVPPD was 2.9 kJ/mol from the main method on average (4.2% of their free energies' mean size). In 189 reactions with no outer waters, ωB97M-V by Psi4 was 0.9 kJ/mol from the main method on average (1.3% of their free energies' mean size).", "runs": "The runs below include those on rival forms, whose warnings needn't apply to the forms that are used."}, "results": [{"model": "with 12 outer waters", "equation": "[Au(H₂O)₂]⁺ + C₅H₇O₂⁻ ⇌ [Au(C₅H₇O₂)(H₂O)] + H₂O", "known_error": "Against 553 binding constants that were measured, or follow from measured constants, ωB97M-V's values with 12 outer waters were 2.5 powers of ten off on average (50% of their mean size), with a mean error of +1.8. The other methods' average misses were: PBE0-D3(BJ) 3.3, r²SCAN-D4 2.9, CCSD(T) 2.5 (on 131). Between like-charged cases that differ only in the ion or the ligand, the 2741 changes were off by 67% of their measured mean size, and 92% of the 1754 of a power of ten or more had the right sign. Within one oxidation state, the 2708 changes were off by 67% of their measured mean size, and 92% of the 1736 of a power of ten or more had the right sign. The check of ωB97M-V, whose marks were 2 powers of ten, 50% and 85%, was missed. For the 172 with a ligand that we class, like this one, as binding by two donors, the mean error was +2.3, with a standard deviation of 1.8. For the 47 with this case's charges, the mean error was +0.0, with a standard deviation of 2.1. For the 27 with this ligand, the mean error was +2.8, with a standard deviation of 1.5. Too few have this ion to give an error for those.", "scatter": "Independent searches of one solute's outer waters scatter by about 6 kJ/mol, which here is a standard deviation of about 1.3 in the value.", "log₁₀ K of binding": {"ωB97M-V": 12.8, "PBE0-D3(BJ)": 12.3, "r²SCAN-D4": 11.0, "CCSD(T)": 16.4}, "agreement": "The 4 methods agree in sign, and span 5.4, or 42% of ωB97M-V's value. They share the structures and the model of the water, whose errors aren't in that spread."}, {"model": "with no outer waters", "equation": "[Au(H₂O)₂]⁺ + C₅H₇O₂⁻ ⇌ [Au(C₅H₇O₂)(H₂O)] + H₂O", "known_error": "Against 553 binding constants that were measured, or follow from measured constants, ωB97M-V's values with no outer waters were 9.3 powers of ten off on average (185% of their mean size), with a mean error of +9.3. The other methods' average misses were: PBE0-D3(BJ) 10.0, r²SCAN-D4 10.1, LC-ωPBE-D3(BJ) 10.4, CCSD(T) 9.1 (on 188). Between like-charged cases that differ only in the ion or the ligand, the 2741 changes were off by 121% of their measured mean size, and 93% of the 1754 of a power of ten or more had the right sign. Within one oxidation state, the 2708 changes were off by 120% of their measured mean size, and 93% of the 1736 of a power of ten or more had the right sign. The check of ωB97M-V, whose marks were 2 powers of ten, 50% and 85%, was missed. For the 172 with a ligand that we class, like this one, as binding by two donors, the mean error was +9.8, with a standard deviation of 4.6. For the 47 with this case's charges, the mean error was +7.4, with a standard deviation of 4.2. For the 27 with this ligand, the mean error was +10.1, with a standard deviation of 3.0. Too few have this ion to give an error for those.", "log₁₀ K of binding": {"ωB97M-V": 19.2, "PBE0-D3(BJ)": 20.4, "r²SCAN-D4": 20.0, "LC-ωPBE-D3(BJ)": 20.2, "CCSD(T)": 22.8}, "agreement": "The 5 methods agree in sign, and span 3.6, or 19% of ωB97M-V's value. They share the structures and the model of the water, whose errors aren't in that spread.", "in_another_continuum": {"ωB97M-V in C-PCM": 23.5}}], "free_energy's_parts_kJ_per_mol": {"ωB97M-V energy in a vacuum": -549.5, "ωB97M-V SMD solvation": 429.1, "B3LYP-D4 nuclear motion, with spin and symmetry": 10.6, "total with no outer waters": -109.7, "ωB97M-V change to the model with outer waters": 36.5, "total with 12 outer waters": -73.2}, "species": [{"species": "[Au(H₂O)₂]⁺", "spin": "singlet", "coordination_number": 2, "shape": "linear", "bonds_to_the_centre": [{"donor": "H₂O", "B3LYP-D4_lengths_Å": [2.071, 2.071], "ωB97M-V_bond_orders": [0.32, 0.32]}], "ωB97M-V_charges_e": {"Au": 0.61, "H₂O, on average": 0.2}, "most_positive_proton": {"on": "O", "ωB97M-V_charge_e": 0.456, "B3LYP-D4_bond_length_Å": 0.975}, "ωB97M-V_levels_eV": {"highest filled": -10.307, "lowest empty": 0.31}, "ωB97M-V_dipole_D": 3.7, "ωB97M-V_SMD_solvation_energy_kJ_per_mol": -307.2, "CCSD_T1_diagnostic": 0.0131, "B3LYP-D4_zero_point_energy_kJ_per_mol": 132.3, "B3LYP-D4_symmetric_stretch_of_the_bonds_to_the_centre_cm⁻¹": 413, "symmetry_number": 2, "searched": {"relaxations by the learned potential": 264, "constitutions ranked by DFT": 5, "forms that DFT began to relax": 6}, "its_clusters_with_outer_waters": [{"hydrogen_bonds_given_to_the_outer_waters": 4, "hydrogen_bonds_taken_from_them": 1, "ωB97M-V_charge_on_them_e": 0.39, "B3LYP-D4_bonds_to_the_centre_Å": {"H₂O": [2.047, 2.049]}, "ωB97M-V_chemical_potential_less_that_with_no_outer_waters_kJ_per_mol": -19.6}, {"hydrogen_bonds_given_to_the_outer_waters": 4, "hydrogen_bonds_taken_from_them": 0, "ωB97M-V_charge_on_them_e": 0.42, "B3LYP-D4_bonds_to_the_centre_Å": {"H₂O": [2.046, 2.055]}, "ωB97M-V_chemical_potential_less_that_with_no_outer_waters_kJ_per_mol": -24.2}, {"hydrogen_bonds_given_to_the_outer_waters": 4, "hydrogen_bonds_taken_from_them": 0, "ωB97M-V_charge_on_them_e": 0.4, "B3LYP-D4_bonds_to_the_centre_Å": {"H₂O": [2.044, 2.048]}, "ωB97M-V_chemical_potential_less_that_with_no_outer_waters_kJ_per_mol": -22.8}]}, {"species": "C₅H₇O₂⁻", "spin": "singlet", "ωB97M-V_most_negative_donor's_charge_e": -0.73, "ωB97M-V_levels_eV": {"highest filled": -7.917, "lowest empty": 1.159}, "ωB97M-V_dipole_D": 3.38, "ωB97M-V_SMD_solvation_energy_kJ_per_mol": -252.1, "CCSD_T1_diagnostic": 0.0166, "B3LYP-D4_zero_point_energy_kJ_per_mol": 285.4, "symmetry_number": 1, "searched": {"relaxations by the learned potential": 176, "constitutions ranked by DFT": 1, "forms that DFT began to relax": 3}, "its_clusters_with_outer_waters": [{"hydrogen_bonds_given_to_the_outer_waters": 0, "hydrogen_bonds_taken_from_them": 6, "ωB97M-V_charge_on_them_e": -0.41, "ωB97M-V_chemical_potential_less_that_with_no_outer_waters_kJ_per_mol": -14.3}, {"hydrogen_bonds_given_to_the_outer_waters": 0, "hydrogen_bonds_taken_from_them": 5, "ωB97M-V_charge_on_them_e": -0.37, "ωB97M-V_chemical_potential_less_that_with_no_outer_waters_kJ_per_mol": -11.1}, {"hydrogen_bonds_given_to_the_outer_waters": 0, "hydrogen_bonds_taken_from_them": 5, "ωB97M-V_charge_on_them_e": -0.37, "ωB97M-V_chemical_potential_less_that_with_no_outer_waters_kJ_per_mol": -7.1}]}, {"species": "[Au(C₅H₇O₂)(H₂O)]", "spin": "singlet", "coordination_number": 2, "shape": "linear", "opposite_each_other": ["C of C₅H₇O₂ and H₂O"], "bonds_to_the_centre": [{"donor": "C of C₅H₇O₂", "B3LYP-D4_lengths_Å": [2.084], "ωB97M-V_bond_orders": [0.52]}, {"donor": "H₂O", "B3LYP-D4_lengths_Å": [2.163], "ωB97M-V_bond_orders": [0.22]}], "ωB97M-V_charges_e": {"Au": 0.48, "C₅H₇O₂": -0.63, "H₂O": 0.15}, "most_positive_proton": {"on": "O", "ωB97M-V_charge_e": 0.446, "B3LYP-D4_bond_length_Å": 0.973}, "ωB97M-V_levels_eV": {"highest filled": -9.191, "lowest empty": 0.479}, "ωB97M-V_dipole_D": 11.83, "ωB97M-V_SMD_solvation_energy_kJ_per_mol": -99.3, "CCSD_T1_diagnostic": 0.0158, "B3LYP-D4_zero_point_energy_kJ_per_mol": 354.9, "symmetry_number": 1, "searched": {"relaxations by the learned potential": 220, "constitutions ranked by DFT": 16, "forms that DFT began to relax": 9}, "B3LYP-D4_harmonic_wavenumbers_cm⁻¹": "15 62 70 73 86 114 126 136 166 210 335 358 366 475 523 547 571 630 661 683 818 934 966 976 1022 1027 1043 1176 1257 1346 1361 1373 1396 1405 1427 1433 1578 1656 1683 3031 3041 3098 3118 3126 3159 3164 3723 3795", "B3LYP-D4_atoms_Å": "Au 0.000 0.000 0.000; C 1.885 -2.986 -0.659; C 2.105 -1.562 -1.120; O 2.377 -1.332 -2.300; C 2.018 -0.518 -0.057; C 2.766 0.769 -0.178; C 2.917 1.456 -1.511; O 3.267 1.274 0.833; H 1.518 -3.605 -1.489; H 1.201 -3.045 0.198; H 2.863 -3.384 -0.335; H 2.203 -0.959 0.933; H 3.170 2.514 -1.356; H 2.016 1.358 -2.131; H 3.743 0.971 -2.058; O -2.081 0.583 0.095; H -2.553 0.155 0.831; H -2.571 0.333 -0.708", "its_clusters_with_outer_waters": [{"hydrogen_bonds_given_to_the_outer_waters": 2, "hydrogen_bonds_taken_from_them": 5, "ωB97M-V_charge_on_them_e": -0.05, "B3LYP-D4_bonds_to_the_centre_Å": {"C of C₅H₇O₂": [2.1], "H₂O": [2.118]}, "ωB97M-V_chemical_potential_less_that_with_no_outer_waters_kJ_per_mol": -5.5}], "the_first_cluster's_B3LYP-D4_atoms_Å": "Au 0.000 0.000 0.000; C 2.548 -2.513 -0.551; C 2.329 -1.119 -1.078; O 2.365 -0.907 -2.300; C 2.098 -0.059 -0.068; C 2.485 1.352 -0.296; C 2.623 1.928 -1.676; O 2.708 2.079 0.692; H 2.261 -3.259 -1.305; H 2.011 -2.686 0.392; H 3.628 -2.623 -0.345; H 2.389 -0.380 0.940; H 2.808 3.007 -1.613; H 1.730 1.727 -2.279; H 3.468 1.436 -2.184; O -2.117 0.053 0.002; H -2.530 -0.619 0.630; H -2.394 -0.190 -0.934; O -0.489 3.786 -1.437; H 0.173 4.013 -0.747; H -1.286 3.452 -0.966; O -2.644 -0.422 -2.535; H -3.050 0.429 -2.827; H -1.736 -0.414 -2.928; O -0.797 2.539 -3.864; H -0.525 2.934 -3.002; H -0.488 1.609 -3.841; O -3.389 2.142 -3.168; H -4.037 2.452 -3.817; H -2.491 2.363 -3.534; O 1.431 4.527 0.454; H 1.022 4.691 1.317; H 1.975 3.717 0.583; O 1.525 -2.442 -4.455; H 1.167 -3.300 -4.182; H 1.926 -2.064 -3.640; O 1.360 1.571 3.084; H 1.882 1.704 2.261; H 0.572 1.093 2.783; O -4.303 -3.579 -0.003; H -3.874 -4.445 0.068; H -4.186 -3.310 -0.951; O -2.891 2.746 -0.461; H -3.206 2.598 -1.379; H -2.666 1.847 -0.145; O -3.971 -2.800 -2.597; H -4.809 -2.682 -3.069; H -3.525 -1.917 -2.633; O -0.114 -0.207 -3.618; H 0.162 -0.935 -4.209; H 0.617 -0.182 -2.971; O -3.220 -1.696 1.621; H -2.550 -2.122 2.177; H -3.590 -2.422 1.052"}], "run_times": ["a search by a learned potential (OrbMol-v2, with a cheap continuum), with single points by B3LYP-D4 in C-PCM water in PySCF, 3 runs (3 to 14 atoms): 18 to 142 s each on 8 vCPUs (AMD EPYC).", "relaxation of the likeliest forms by B3LYP-D4 in C-PCM water, in PySCF, 4 runs (3 to 14 atoms): 17 to 129 s each on 4 vCPUs (AMD EPYC).", "a search by a learned potential (OrbMol-v2, with a cheap continuum), with single points and forces by B3LYP-D4 in C-PCM water in PySCF (10 atoms): 76 s on 8 vCPUs (AMD EPYC).", "vibrations by B3LYP-D4 in C-PCM water, in PySCF, 3 runs (3 to 14 atoms): 5 to 218 s each on 4 vCPUs (AMD EPYC).", "def2-TZVPD single points in PySCF, in four functionals in SMD water, and in ωB97M-V also in C-PCM and a vacuum, 10 runs (3 to 18 atoms): 11 to 466 s each on 4 vCPUs (AMD EPYC, Intel Xeon).", "a search for forms with more bound waters by a learned potential (OrbMol-v2, with a cheap continuum), with single points by B3LYP-D4 in C-PCM water in PySCF, 2 runs (10 to 21 atoms): 23 to 44 s each on 8 vCPUs (AMD EPYC, Intel Xeon).", "a search of outer waters by a learned potential (OrbMol-v2, with a cheap continuum), 7 runs (43 to 54 atoms): 537 to 1,177 s each on 32 vCPUs (AMD EPYC).", "relaxation with outer waters by B3LYP-D4 in C-PCM water, in PySCF, 7 runs (43 to 54 atoms): 338 to 851 s each on 16 vCPUs (AMD EPYC).", "vibrations with outer waters by B3LYP-D4 in C-PCM water, in PySCF, 11 runs (43 to 54 atoms): 952 to 2,217 s each on 32 vCPUs (AMD EPYC, Intel Xeon).", "def2-TZVPD single points in PySCF, in three functionals in SMD water, 3 runs (43 atoms): 1,108 to 1,358 s each on 8 vCPUs (AMD EPYC, Intel Xeon).", "def2-TZVPD single points in PySCF, in three functionals in SMD water, 4 runs (50 to 54 atoms): 1,127 to 1,472 s each on 16 vCPUs (AMD EPYC).", "a search by a learned potential (OrbMol-v2, with a cheap continuum), with single points and forces by B3LYP-D4 in C-PCM water in PySCF (21 atoms): 340 s on 16 vCPUs (AMD EPYC).", "relaxation of the likeliest forms by B3LYP-D4 in C-PCM water, in PySCF, 2 runs (18 to 21 atoms): 126 to 714 s each on 8 vCPUs (AMD EPYC).", "vibrations by B3LYP-D4 in C-PCM water, in PySCF, 2 runs (18 atoms): 222 to 257 s each on 16 vCPUs (AMD EPYC)."]}